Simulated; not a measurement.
{"formula": "SrCaAg4In2", "space_group": "R-3m", "property": "optical response and colour of a metal", "method": {"name": "r²SCAN", "program": "dft", "known_error": "In our tests on 21 metals, its reflectance near 633 nm missed the measured one by 4 percentage points in the median, but by 19 to 28 in copper, TiN and AuAl₂, and in an earlier test by 38 in VN."}, "notes": ["The spectrum is that of independent particles, without local fields or spin–orbit coupling. The free electrons' damping isn't calculated, but taken as 0.1 eV. The transitions between bands are smeared by 0.1 eV, and their lifetimes, which would smooth peaks and dips, are left out.", "A reflectance is a flat surface's at normal incidence, and the colour is that of its mirror reflection in daylight. They and ε are means over polarisations. The film is free-standing and has that mean ε, and the sunlight is AM1.5G. The sphere is far smaller than the wavelength, and a value for a range is a mean over photon energy.", "r²SCAN puts the filled d bands of Ag too high, so any transitions from them begin too low, in a true metal by some tenths of an eV.", "The lowest plasmon is taken as the first energy at which ε₁ rises through zero with an ε₂ under 2, or under 5 if that zero is sharp. The strongest peak of energy loss can lie far higher. Over 8 eV ε₁ often grazes zero, so the plasmon can be many eV wide, and another zero could have counted. Its energy hasn't been tested against measurement."], "structure": {"cell": {"a": 4.826, "c": 28.727}, "sites": [["Sr", "3a", 0, 0, 0], ["Ca", "3b", 0, 0, 0.5], ["Ag", "6c", 0, 0, 0.1117], ["Ag", "6c", 0, 0, 0.3979], ["In", "6c", 0, 0, 0.2443]], "relaxed_in": "r²SCAN", "starting_structure": "a calculated one from the Alexandria database"}, "values": {"unscreened_plasma_energy_of_free_electrons_eV": 5.69, "least_unscreened_plasma_energy_over_polarisations_eV": 4.89, "polarisation_of_plasmon_and_onset": "across c", "lowest_plasmon_eV": 9.67, "interband_onset_eV": null, "reflectance_percent": {"450 nm": 43, "550 nm": 65, "633 nm": 70, "650 nm": 71}, "permittivity_at_633_nm": {"ε1": -10, "ε2": 7.0}, "interband_ε2": {"0.5 eV": 61, "0.75 eV": 45, "1 eV": 27, "1.25 eV": 14, "1.5 eV": 10, "2 eV": 6.4, "3 eV": 6.0, "5 eV": 4.3}, "plasmonic_quality_−ε1/ε2_at_633_nm": 1.4, "colour_CIELAB": {"L*": 84, "a*": -3, "b*": 18, "C*": 18}, "sunlight_absorbed_by_an_opaque_piece_percent": 29, "daylight_through_a_10_nm_film_percent": 50, "width_of_hyperbolic_range_eV": 0.0, "absorption_of_a_small_sphere_in_water_um2_per_um3": {"400 to 700 nm": 37, "700 to 1350 nm": 4.6}, "mean_interband_ε2_from_800_to_2500_nm": 29}, "ground_state": {"method": "r²SCAN", "program": "dft", "energy_above_hull_meV_per_atom": 63, "magnetic_order": "none"}, "notes_on_the_results": {"notes": ["The free electrons' plasma energy is 5.69 eV (6.1 across c and 4.9 along c). The plasmon is given for light polarised across c, where the crystal conducts best. With the transitions between bands, the lowest plasmon lies at 9.67 eV, where that polarisation's ε₁ rises through zero and ε₂, with the free electrons' part, is 1.1.", "Up to 8 eV, the mean ε₂ of the transitions between bands has a local peak of 6.2 at 3.1 eV. For light polarised across c, the ε₂ of the transitions between bands is already over 1 at 0.3 eV, the lowest energy that is looked at, so no onset is given. A clear window, in which it stays under 1 just above the plasmon, is looked for only where the plasmon lies under 5 eV.", "At 633 nm, by axis, ε is −13 + 6.7i across c and −4.0 + 7.6i along c. Depending on the polarisation, it reflects 79% across c and 52% along c, a contrast of 27 points.", "Between 0.5 and 5 eV, a small sphere of it in water absorbs with its most prominent peak at 2.67 eV, where its cross-section for each volume is 63 μm² per μm³ and ε is −3.3 + 3.8i for the polarisation that absorbs most. By 5 eV that cross-section has risen further, to 89. The sphere's plasmon needs ε₁ near −3.5 and a small ε₂.", "From 4.60 eV to 5.05 eV, ε₁ is negative for one polarisation and positive for another, and that is the widest of several such stretches. But to count as hyperbolic it has to be larger in size than ε₂ in both, and no such range is 0.05 eV wide. Within that stretch it comes nearest at 4.80 eV, where ε is −1.5 + 4.3i across c and 0.54 + 4.1i along c."]}, "run_times": {"this_property": ["r²SCAN single point with independent-particle optics (8 atoms, 392 k-points, 128 bands, k·p interpolation between the k-points): 99 s on 4 vCPUs (AMD EPYC)."]}}